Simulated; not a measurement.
{"formula": "AgGa2AsSe2", "space_group": "I-4m2", "property": "point defect", "of": {"defect": "As on Se's site"}, "method": {"name": "r²SCAN+rVV10 supercell at one k-point, searched from several starting structures in PBEsol, corrected for its size, and set against HSE06's band edges", "program": "VASP 6.6.1, with our DFT code for the band edges and the permittivity, and pydefect 0.10.1 for the correction", "known_error": "This sort of defect wasn't checked systematically, but donors' levels deeper than 0.1 eV were 0.4 eV from measured ones on average, and anion vacancies' 0.6 eV, and localised holes were up to 0.8 eV too deep; formation energies were 0.5 eV off for Schottky and Frenkel pairs, nearly all in halides, and a like calculation of neutral oxygen vacancies was 0.8 eV off."}, "notes": ["Charges from +1 to −1 were calculated, in a supercell of 54 atoms whose images lie 11.9 Å apart. There, at one mean-value k-point, away from Γ, VASP relaxed nine defect structures with PBEsol, and then, with r²SCAN+rVV10, the best at each charge that the defect held. A relaxation stops, often at its first step in the second functional, once it is predicted to gain under 4 meV more in the first or 8 meV in the second, and that gain is counted. One that runs out of steps may have up to 50 meV left. The size correction (after Kumagai and Oba) uses a static permittivity of 9.8 to 11.4 by axis, from our DFT code's perturbation theory with r²SCAN. That functional gives this crystal a direct gap of only 0.40 eV, so the permittivity is a rough one, from a coarse k-mesh that avoids the points of high symmetry.", "The remaining notes are on the crystal's structure and ground state.", "r²SCAN+rVV10 puts Cu's and Ag's filled d levels too high, so such a compound's gap is typically 0.6 to 1.1 eV too narrow, and can close."], "caution": "Some of these results are doubtful; see the notes after them.", "structure": {"cell": {"a": 3.963, "c": 18.236}, "sites": [["Ag", "2a", 0, 0, 0], ["Ga", "4e", 0, 0, 0.3273], ["As", "2c", 0, 0.5, 0.25], ["Se", "4f", 0, 0.5, 0.5946]], "relaxed_in": "r²SCAN+rVV10", "starting_structure": "a calculated one, made by putting other elements into a structure from the Materials Project or the Crystallography Open Database and relaxing it with the learned potential PET-OMat"}, "values": {"host_band_gap_eV": 0.92, "stable_charges": [0, -1], "further_charges_may_be_stable": true, "transition_levels": [{"charges": "0/-1", "above_valence_band_eV": 0.84, "below_conduction_band_eV": 0.07, "kind": "hole localised at the defect"}], "formation_energy_with_fermi_level_at_valence_band_top_eV": {"0": 0.45, "-1": 1.29}, "formation_energy_with_fermi_level_in_mid_gap_eV": 0.45, "growth_for_these_energies": {"favours_the_defect": "most", "chemical_potentials_from_elements_at_0_K_eV": {"As": 0.0, "Se": -0.59}, "in_equilibrium_with": ["the phases into which the crystal would decompose, in its place", "elemental Ag", "elemental As", "solid GaAs from the Materials Project", "solid AgGaSe₂ from the Materials Project"]}, "opposite_growth": {"chemical_potentials_from_elements_at_0_K_eV": {"As": -0.12, "Se": -0.65}, "in_equilibrium_with": ["the phases into which the crystal would decompose, in its place", "elemental Ag", "solid GaAs from the Materials Project", "solid AgGaSe₂ from the Materials Project", "solid Ga₂Se₃ from the Materials Project"], "adds_to_formation_energy_eV": 0.06}, "unpaired_electrons": {"0": 1, "-1": 0}}, "ground_state": {"method": "r²SCAN+rVV10", "program": "our DFT code", "energy_above_hull_meV_per_atom": 24, "magnetic_order": "none"}, "notes_on_the_results": {"notes": ["Aligned by the mean electrostatic potential, HSE06's valence-band top lies 0.29 eV below r²SCAN+rVV10's, and its conduction-band bottom 0.28 eV above r²SCAN+rVV10's, whose gap is 0.34 eV with the supercell's settings. Unless it is said below, a deep level stays put while those edges move, so its depth changes by that edge's shift.", "At the level (0/−1) the hole is localised on and around one As (one with 2 Ag and 2 Ga neighbours). Its energy is taken from the orbital that it empties, in the distorted cell with that orbital filled, since r²SCAN would spread it out, and moves with the valence-band top from r²SCAN to HSE06. In our tests holes that spread this far over their neighbours came out 0.2 to 0.3 eV too deep in a cell of the usual size. It isn't known whether the defect can turn positive, since no starting structure put a second hole into the first one's distortion.", "At a charge of −1, it has 2 Ga at 2.38 Å and 2 Ag at 2.48 to 2.57 Å, where Se had 2 Ga at 2.44 Å and 2 Ag at 2.63 Å. At a charge of 0 the defect has the localised hole. 28% of its orbital is on one As, with 29% in all on two Ag and 21% in all on two Se nearby. The As's 2 bonds to Ga, of 2.38 Å, lengthen by 0.04 Å, and its 2 bonds to Ag, of 2.48 to 2.57 Å, hardly change.", "These energies put the crystal 24 meV per atom above its competing phases of other formulas, which is within the functional's error, so it is taken as level with them, which narrows the chemical potentials' range or fixes them.", "These numbers aren't settled, and are only for information. With the Fermi level at the valence-band top, the formation energy came out at 0.58 eV at a charge of +1.", "The level (0/−1) lies so near the conduction-band bottom that the charge −1 may not be stable. Only the nearest neighbours are listed, so longer bonds may be left out."]}, "run_times": {"this_property": ["Our DFT code, r²SCAN single point, 2 runs (6 atoms): 11 s (256 k-points) and 16 s (64 k-points) on 4 vCPUs.", "Our DFT code, r²SCAN single point with band energies, 4 runs (6 atoms): from 9 s (243 k-points, bands at 3 k-points) to 15 s (243 k-points, bands at 87 k-points) on 4 vCPUs, summing to 43 s.", "Our DFT code, HSE06 single point, 2 runs (6 atoms, 147 k-points): 32 to 40 s each on 16 vCPUs (AMD EPYC).", "Our DFT code, r²SCAN DFPT permittivity and Born charges with their ground state (6 atoms, 64 k-points): 4.3 min on 4 vCPUs (AMD EPYC).", "Our DFT code, r²SCAN DFPT Γ-point phonons with their ground state (6 atoms, 64 k-points): 12 min on 4 vCPUs (AMD EPYC).", "pydefect, finite-size charge corrections, 14 runs: 2 to 4 s each on 4 vCPUs (AMD EPYC), summing to 41 s.", "Its runs, timed or not, include those on the perfect crystal, and any on an element, but not those behind its hull of competing phases."]}}